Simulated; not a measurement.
{"property": "XPS core-level shifts at a defect", "host": "α-Al₂O₃", "formula": "Al2O3", "space_group": "R-3c", "defect": "F on a site of O next to a vacancy of O", "symbol": "F_O–v_O(-1)", "charge": -1, "series": ["Core-level shifts of F in α-Al₂O₃", "Core-level shifts of the host's atoms around a guest on a site of O next to a vacancy of O in α-Al₂O₃"], "method": "Every value is calculated by DFT, and not measured, in the plane-wave PAW program VASP 6.6.1. The cell has 190 sites, on a lattice from r²SCAN in our DFT code, with one mean-value k-point, a cutoff of 410 eV and the PAW files Al_GW, F and O. The start is the lowest state of this charge in an earlier search of many sites, shapes and spins, in r²SCAN and HSE06. Its relaxation is in the meta-GGA r²SCAN, as a closed shell. That state's bonds, charges and core levels are used to choose at most three atoms, within 5.5 Å of the defect. On that structure, r²SCAN, the screened hybrid HSE06 and the GGA PBEsol give each one's binding energy as the difference of two total energies (ΔSCF), without and with a whole core hole. Its electron leaves the cell, the valence electrons relax, and the atoms and the other core electrons are held. The hole has no spin, and there is no spin–orbit coupling. Such an energy holds a constant of the PAW file, so only its shift is given, from a reference in the same supercell. Our own code aligns each cell with the perfect one by its far atoms' core levels, and takes out the potential of a charged defect's images, as Kumagai and Oba's point charges (Phys. Rev. B 89, 195205) in the crystal's calculated static permittivity. Bader charges are from critic2, with the smooth valence density summed in the whole density's basins, so they can differ from all-electron ones. The warm-ups start from neutral atoms' density, which in a charged cell draws a harmless warning from VASP's mixer (BRMIX).", "definitions": "A positive shift is to a higher binding energy. It's that between two peaks of one sample, with one Fermi level, in the limit of few defects. A defect that moves the Fermi level also moves all the peaks together, which isn't counted. A charged defect's own potential is counted, with no screening by free carriers or by a nearby defect of the other sign. The initial-state part is from the Kohn–Sham core level in the ground state, and the screening part is the rest, which is negative where the electrons screen the hole better than at the reference. The final state is the one that an SCF with a closed shell reached, and there are no satellites, widths or intensities. Few atoms lie beside a dilute defect, so a shift doesn't show that its peak could be seen. A small v is a vacancy.", "lab_check": "This method missed its lab check, whose mark was a mean miss of 25%. On 36 shifts of a host's atom with one or two known bonds changed, r²SCAN's mean miss was 0.63 eV, or 56% of the measured shifts' mean size (59% in HSE06 and 52% in PBEsol). Of the 34 that were measured at 0.3 eV or more, it gave 33 the right sign and 1 almost no shift, but it gave the smaller shift of Si–H in silicon the wrong sign. All are lines of O, C, Si, Ge or As, so no metal's line was checked, and none was measured at a lone defect in a bulk crystal. They are of the same bond at a surface, at an interface or in a film, where its strain, screening and charge differ. Our shift was too large in 13 of the 14 where our defect was charged (mostly O–H), and too small in 15 of the 22 where it was neutral. On 6 shifts between two forms of a guest, mostly in heavily doped or implanted samples, r²SCAN's mean miss was 2.55 eV (89%), with every sign right. Most of that miss is from two shifts in SiO₂ between forms of opposite charge, which it made about 2.5 times too large.", "known_error": "In our tests in r²SCAN, a cell about twice as large moved 35 shifts at 16 charged defects by a mean 0.02 eV (1.5% of their mean size) and at most 0.08, and 12 shifts at 6 neutral ones by a mean 0.04 eV (6%) and at most 0.15, at a deep defect in silicon. A cutoff of 600 eV with harder PAW files for the light elements moved 20 shifts by a mean 0.01 eV (0.7%). Like atoms' core levels in the perfect cells differ by up to 0.04 eV, and mostly by under 0.01, so a shift of under 0.1 eV means little. Searching 61 defects again, with three times the random moves, found a lower state at 7 of their 183 stable charges (4%).", "notes": ["In r²SCAN 0.80 electrons lie in Bader basins with no nucleus, in the vacancy or in bonds, and no atom's charge counts them.", "In our tests on a few gas molecules, the frozen core of this PAW file for Al put two Al 2p shifts a mean 0.15 eV (12%) off all-electron ΔSCF's in PySCF."], "lines": [{"line": "F 1s", "atom": "F1", "which": "the defect's own F", "neighbours_in_r²SCAN": "3 Al at 1.73 to 2.14 Å", "Bader_charge_in_r²SCAN_e": -0.96, "against": "the line of F_O(+1) in the same crystal", "shift_eV": {"r²SCAN": -2.28, "HSE06": -2.26, "PBEsol": -2.18}, "agreement_between_methods": "The three methods agree on the sign. They span 0.10 eV, or 4% of their mean size.", "parts_in_r²SCAN_eV": {"initial_state": -2.2, "screening": -0.08}, "alignment_and_images_included_in_r²SCAN_eV": -0.71, "reference_sites_in_r²SCAN": [{"neighbours": "4 Al at 1.94 to 2.18 Å", "Bader_charge_e": -0.94}]}, {"line": "Al 2p", "atom": "Al2", "which": "the Al whose bonds the defect changes most, or one of several such, which is on or near a site of its own, 1.2 Å from the nearest part of the defect", "neighbours_in_r²SCAN": "3 O at 1.96 to 2.12 Å and 1 Al at 2.46 Å", "Bader_charge_in_r²SCAN_e": 2.03, "against": "the line of Al in the perfect crystal", "shift_eV": {"r²SCAN": -2.78, "HSE06": -2.65, "PBEsol": -2.44}, "agreement_between_methods": "The three methods agree on the sign. They span 0.34 eV, or 13% of their mean size.", "parts_in_r²SCAN_eV": {"initial_state": -1.89, "screening": -0.89}, "alignment_and_images_included_in_r²SCAN_eV": -0.37, "reference_sites_in_r²SCAN": [{"neighbours": "6 O at 1.86 to 1.97 Å", "Bader_charge_e": 2.51}]}, {"line": "O 1s", "atom": "O12", "which": "the O whose bonds the defect changes most, or one of several such, which is on or near a site of its own, 2.6 Å from the nearest part of the defect", "neighbours_in_r²SCAN": "3 Al at 1.79 to 1.85 Å", "Bader_charge_in_r²SCAN_e": -1.65, "against": "the line of O in the perfect crystal", "shift_eV": {"r²SCAN": -1.13, "HSE06": -1.13, "PBEsol": -1.11}, "agreement_between_methods": "The three methods agree on the sign. They span 0.02 eV, or 2% of their mean size.", "parts_in_r²SCAN_eV": {"initial_state": -1.17, "screening": 0.04}, "alignment_and_images_included_in_r²SCAN_eV": -0.35, "reference_sites_in_r²SCAN": [{"neighbours": "4 Al at 1.86 to 1.97 Å", "Bader_charge_e": -1.67}]}], "structure_in_r²SCAN": {"shape": "One F lies 0.47 Å from a 4-fold site of O, with 3 Al at 1.73 to 2.14 Å. A 4-fold site of O is empty, 3.08 Å from the F. Of the host's other atoms, these have drawn together: Al–Al from 3.50 to 2.85 Å and Al–Al from 3.22 to 2.59 Å. Of the host's other atoms, these have drawn apart: O–Al from 1.97 to 2.81 Å.", "largest_force_eV_per_Å": 0.03, "triplet_above_the_closed_shell_at_this_structure_and_k_point_eV": 1.13, "nearest_and_most_shifted_atoms": {"columns": "atom, x, y and z (Å from the defect's middle), Bader charge (e), and initial-state shift (eV; Al 2p, F 1s and O 1s) from its own site in the perfect crystal, or for one of the defect's own atoms from its reference", "rows": ["F1 -0.337 -0.774 1.289 -0.96 -2.20", "Al2 1.005 -0.089 -0.880 +2.03 -1.89", "Al3 -1.224 -2.137 1.867 +2.51 -0.33", "Al4 1.301 -0.658 2.182 +2.52 -0.30", "Al5 1.275 2.133 -2.189 +1.28 -1.34", "Al6 -1.060 0.815 -2.620 +2.46 -0.34", "Al7 -1.121 0.765 0.020 +2.10 -1.66", "O8 0.322 -2.025 3.137 -1.67 -0.60", "O9 -1.910 -0.764 3.126 -1.67 -0.37", "O10 -1.817 2.041 -1.311 -1.70 -0.15", "O11 0.525 0.857 3.031 -1.67 -0.32", "O12 1.990 -1.912 1.015 -1.65 -1.17", "O13 -1.972 -0.515 -1.384 -1.70 -0.81", "O14 1.954 0.678 0.857 -1.69 -0.48", "O15 -2.780 -1.890 0.907 -1.68 -0.22", "O16 -0.205 2.179 -3.553 -1.71 -0.51", "O17 0.517 -2.029 -1.308 -1.69 -0.57", "O18 2.091 0.912 -3.615 -1.70 -0.68"]}, "references": {"F_O(+1)": "One F lies on a 4-fold site of O, with 4 Al at 1.94 to 2.18 Å."}, "primitive_cell_Å": ["-4.7596 0.0000 0.0000", "2.3798 -4.1219 0.0000", "-2.3798 1.3740 4.3321"], "supercell_matrix": [[-2, -3, -1], [0, 2, -1], [3, 0, -1]], "nearest_image_Å": 12.7}, "run_times": ["r²SCAN relaxation in VASP, with core levels and a triplet's single point, 2 runs (189 to 190 atoms): 535 to 667 s each on 16 vCPUs (AMD EPYC).", "r²SCAN relaxation of the perfect cell in VASP, with core levels and Bader charges (190 atoms): 284 s on 16 vCPUs (AMD EPYC).", "r²SCAN single point in VASP, and its Bader charges in critic2, 3 runs (189 to 190 atoms): 225 to 226 s each on 16 vCPUs (AMD EPYC).", "r²SCAN single points without a core hole and with each, in VASP, from a semilocal warm-up, 4 runs (189 to 190 atoms): 305 to 1,018 s each on 16 vCPUs (AMD EPYC).", "HSE06 single point without a core hole, in VASP, from a semilocal warm-up, 3 runs (189 to 190 atoms): 828 to 1,146 s each on 16 vCPUs (AMD EPYC, Intel Xeon).", "HSE06 single point with a core hole, in VASP, from a semilocal warm-up, 6 runs (189 to 190 atoms): 922 to 1,581 s each on 16 vCPUs (AMD EPYC, Intel Xeon).", "PBEsol single points without a core hole and with each, in VASP, from a semilocal warm-up, 4 runs (189 to 190 atoms): 177 to 389 s each on 16 vCPUs (AMD EPYC).", "PBEsol single point without a core hole, in VASP, from a semilocal warm-up (190 atoms): 63 s on 16 vCPUs (Intel Xeon)."]}